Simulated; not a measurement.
{"formula": "SeO2", "space_group": "P4_2/mbc", "property": "relaxed structure and ground state", "method": {"name": "MS2", "program": "VASP 6.6.1", "in_general": "The crystal is relaxed with density functional theory in VASP, a plane-wave PAW code, using MS2, a meta-GGA functional, with spin. DFT starts from a learned potential's guess (PET-MAD or PET-OMat) where that lies near the starting structure, and from the starting structure too where the guess goes far. A few collinear magnetic orders are tried wherever a moment survives, and the relaxation keeps the starting symmetry unless such an order lowers it. All this is at 0 K, for perfectly ordered crystals, without zero-point energy, spin–orbit coupling, a Hubbard U or long-range dispersion forces. VASP gives the energies, forces and stresses, and our own optimiser moves the atoms and the cell, with the stress corrected for the finite cutoff. In our tests, runs on one structure settled in states up to 0.17 eV per atom apart, and volumes were up to 8% too small."}, "structure": {"cell": {"a": 8.428, "c": 5.082}, "sites": [["Se", "8h", 0.1367, 0.2063, 0], ["O", "8g", 0.3595, 0.8595, 0.25], ["O", "8h", 0.0549, 0.8263, 0]], "relaxed_in": "MS2", "starting_structure": "a measured one from the Crystallography Open Database", "before_relaxation": {"space_group": "P4_2/mbc", "cell": {"a": 8.362, "c": 5.061}, "sites": [["Se", "8h", 0.1337, 0.2102, 0], ["O", "8g", 0.362, 0.862, 0.25], ["O", "8h", 0.0571, 0.8249, 0]]}}, "values": {"volume_Å3_per_atom": 15.04, "density_g_per_cm3": 4.08, "formation_energy_eV_per_atom": -0.712, "band_gap_eV": 3.84, "least_direct_gap_eV": 4.19, "magnetic_order": "none"}, "measured": ["Measured at 286 K: a = 8.362 Å and c = 5.061 Å (Ståhl et al., Zeitschrift für Kristallographie 202, 99, 1992; COD 9008418). The relaxed volume is 2.0% larger. In the measured cell, the relaxed fractional coordinates put every atom within 0.05 Å of its measured place."], "notes_on_the_results": {"notes": ["Relaxed SeO₂: space group P4_2/mbc, 24 atoms in the primitive cell, 15.04 Å³ per atom, 4.08 g/cm³", "Neighbours: Se has 3 O (1 at 1.64 and 2 at 1.81 Å) [SeO₃ trigonal pyramid]. O1 has 2 Se at 1.81 Å (121° apart). O2 has 1 Se at 1.64 Å.", "The strongest bonds, judged by their lengths, form chains, and the shortest contact between those is Se–O at 2.79 Å.", "Formation energy: −0.712 eV per atom, from trigonal Se (space group P3_121) and O₂ molecules.", "Magnetism: no moments survive from a start with parallel spins.", "Band gap (MS2): 3.84 eV, indirect, from Z to M. The least direct gap is 4.19 eV, at Z."]}, "run_times": {"this_calculation": ["VASP, MS2 single point (24 atoms, 16 k-points, spin-polarised, light settings): 4.1 min on 4 vCPUs (Intel Xeon).", "The learned potential PET-OMat, finite-difference Hessian to precondition DFT's relaxation, 2 runs (24 atoms): 10 to 12 s each on 4 vCPUs (AMD EPYC).", "VASP, MS2 relaxation, 2 runs (24 atoms): 5.3 min (54 k-points, 3 steps) and 8.7 min (16 k-points, 4 steps) on 16 vCPUs.", "VASP, MS2 single point with band energies (24 atoms, 24 k-points, bands at 54 k-points): 25 min on 4 vCPUs (AMD EPYC).", "Together these used 5.7 vCPU-hours."]}}